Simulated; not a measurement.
{"series": "Wet etching by H₃PO₄, with 3 further water molecules: M(OH)–OMOH", "what_changes": "the element M", "about": "These values are gathered from the members' own records, and the series may have further members that aren't given here. A pair of members is compared in the methods that have both. The methods disagree on it if two put it in opposite orders, each by more than any stated margin, and it's otherwise too close to tell if one is within that margin. Signs are counted likewise. A percentage is null where the mean size is within the margin. Agreement between methods doesn't show that they're right.", "quantities": [{"quantity": "the free-energy barrier at 25 °C, in kJ/mol, as the largest rise from the separate reactants, their complex or an intermediate", "methods_and_checks": ["Each cluster is a free molecule, whose name gives the bond that breaks after a dash, or as atoms 1 and 2 of its SMILES, and one step's rate isn't a film's etch rate. The functionals' values are def2-TZVPD single points by PySCF 2.15.1, in SMD water unless another continuum is named, on B3LYP-D4's structures, which a learned potential proposed, and with B3LYP-D4's vibrations. Any CCSD(T) is Psi4 1.11's DLPNO, with MP2's correction to the basis limit and ωB97M-V's solvation. The separate reactants are the cluster alone, and the etchant with its waters, each at 1 mol/L but for water, which is pure. Every method's barrier is along the path whose top is the lowest found by ωB97M-V, though it may start from a minimum beside that path, and every method's highest free energy is on that same path, which needn't be the lowest by the other methods. These calculations missed their check against measurements. ωB97M-V's barriers are 13 kJ/mol (17%) off on average for molecules in water, and order 49 of 53 clearly different pairs rightly, but its differences are about as far off as the measured ones are large. Against films' etch rates it's 27 kJ/mol (30%) off for Si, Ge and their compounds, and 44 (54%) too low for metals' oxides. It orders only 24 of 35 clear pairs of films rightly, and wrongly makes nitride faster than silica in dilute HF, and Ge slower than Si in H₂O₂.", {"for": ["Sn(OH)–OSnOH"], "about": "A metal starts with at most four neighbours here, fewer than it has in many solids, and so may react far more easily than its film. Its levels include its uptake of water, which is taken to be fast, so they aren't like for like with a nonmetal's. It can take up only the case's own few waters, which it shares with any second metal, so it may still have too few."}], "members": [{"member": "Ge(OH)–OGeOH", "note": "Associative. Its record lists a doubt.", "ωB97M-V": 28.2, "PBE0-D3(BJ)": 30.8, "r²SCAN-D4": 33.2, "LC-ωPBE-D3(BJ)": 30.8, "ωB97M-V in C-PCM": 27.5}, {"member": "Sn(OH)–OSnOH", "note": "Binding first. Its record lists a doubt.", "ωB97M-V": 28.5, "PBE0-D3(BJ)": 24.3, "r²SCAN-D4": 22.3, "LC-ωPBE-D3(BJ)": 26.9, "ωB97M-V in C-PCM": 29.6}], "agreement": {"margin": 4.0, "all methods": {"on_each_member's_sign": {"agree": 2, "disagree": 0}, "on_each_pair's_order": {"agree": 0, "disagree": 0, "too_close_to_tell": 1}}, "PBE0-D3(BJ) against ωB97M-V": {"on_each_member's_sign": {"agree": 2, "disagree": 0}, "on_each_pair's_order": {"agree": 0, "disagree": 0, "too_close_to_tell": 1}, "mean_difference": -0.8, "mean_absolute_difference_as_percent_of_the_mean_size": 12.0, "mean_absolute_difference_in_changes_between_members_as_percent_of_their_mean_size": null}, "r²SCAN-D4 against ωB97M-V": {"on_each_member's_sign": {"agree": 2, "disagree": 0}, "on_each_pair's_order": {"agree": 0, "disagree": 0, "too_close_to_tell": 1}, "mean_difference": -0.6, "mean_absolute_difference_as_percent_of_the_mean_size": 19.8, "mean_absolute_difference_in_changes_between_members_as_percent_of_their_mean_size": null}, "LC-ωPBE-D3(BJ) against ωB97M-V": {"on_each_member's_sign": {"agree": 2, "disagree": 0}, "on_each_pair's_order": {"agree": 0, "disagree": 0, "too_close_to_tell": 1}, "mean_difference": 0.5, "mean_absolute_difference_as_percent_of_the_mean_size": 7.4, "mean_absolute_difference_in_changes_between_members_as_percent_of_their_mean_size": null}, "ωB97M-V in C-PCM against ωB97M-V": {"on_each_member's_sign": {"agree": 2, "disagree": 0}, "on_each_pair's_order": {"agree": 0, "disagree": 0, "too_close_to_tell": 1}, "mean_difference": 0.2, "mean_absolute_difference_as_percent_of_the_mean_size": 3.2, "mean_absolute_difference_in_changes_between_members_as_percent_of_their_mean_size": null}}}, {"quantity": "the path's highest free energy above the separate reactants at 25 °C, in kJ/mol", "methods_and_checks": ["Each cluster is a free molecule, whose name gives the bond that breaks after a dash, or as atoms 1 and 2 of its SMILES, and one step's rate isn't a film's etch rate. The functionals' values are def2-TZVPD single points by PySCF 2.15.1, in SMD water unless another continuum is named, on B3LYP-D4's structures, which a learned potential proposed, and with B3LYP-D4's vibrations. Any CCSD(T) is Psi4 1.11's DLPNO, with MP2's correction to the basis limit and ωB97M-V's solvation. The separate reactants are the cluster alone, and the etchant with its waters, each at 1 mol/L but for water, which is pure. Every method's barrier is along the path whose top is the lowest found by ωB97M-V, though it may start from a minimum beside that path, and every method's highest free energy is on that same path, which needn't be the lowest by the other methods. These calculations missed their check against measurements. ωB97M-V's barriers are 13 kJ/mol (17%) off on average for molecules in water, and order 49 of 53 clearly different pairs rightly, but its differences are about as far off as the measured ones are large. Against films' etch rates it's 27 kJ/mol (30%) off for Si, Ge and their compounds, and 44 (54%) too low for metals' oxides. It orders only 24 of 35 clear pairs of films rightly, and wrongly makes nitride faster than silica in dilute HF, and Ge slower than Si in H₂O₂.", {"for": ["Sn(OH)–OSnOH"], "about": "A metal starts with at most four neighbours here, fewer than it has in many solids, and so may react far more easily than its film. Its levels include its uptake of water, which is taken to be fast, so they aren't like for like with a nonmetal's. It can take up only the case's own few waters, which it shares with any second metal, so it may still have too few."}]}, {"quantity": "the free energy of the whole reaction with the neutral reagent, between separate molecules with no explicit water at 25 °C, in kJ/mol", "methods_and_checks": ["Each cluster is a free molecule, whose name gives the bond that breaks after a dash, or as atoms 1 and 2 of its SMILES, and one step's rate isn't a film's etch rate. The functionals' values are def2-TZVPD single points by PySCF 2.15.1, in SMD water unless another continuum is named, on B3LYP-D4's structures, which a learned potential proposed, and with B3LYP-D4's vibrations. Any CCSD(T) is Psi4 1.11's DLPNO, with MP2's correction to the basis limit and ωB97M-V's solvation. The separate reactants are the cluster alone, and the etchant with its waters, each at 1 mol/L but for water, which is pure.", "Against eight measured equilibria, ωB97M-V's net reactions are 28 kJ/mol (109%) too favourable for the four in which HF replaces a borate's OH, and 6 (47%) off on average for the rest."]}]}